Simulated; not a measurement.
{"property": "adsorption energy", "adsorbate": "HNMe2", "adsorbate_name": "dimethylamine", "adsorbate_formula": "C2H7N", "surface": "α-cristobalite SiO₂(101) with 4.9 single silanols per nm²", "series": ["Adsorption of ammonia and the methylamines on α-cristobalite SiO₂(101) with 4.9 single silanols per nm², changing the number of methyl groups", "Adsorption of the secondary amines on α-cristobalite SiO₂(101) with 4.9 single silanols per nm², changing the alkyl groups", "Adsorption of HNMe2 on hydroxylated crystalline oxides, changing the oxide", "Adsorption of HNMe2 on hydroxylated SiO₂, changing its form and face", "Adsorption of HNMe2 on the metals, nitrides and oxides that meet in selective deposition, changing the surface", "Adsorption of HNMe2 on α-cristobalite SiO₂(101), changing how the surface is ended"], "definition": "The energy of the slab with one adsorbate, less those of the relaxed clean slab and the free adsorbate, so that a negative one means binding. It has no zero-point, thermal or spin–orbit term.", "method": "Plane-wave PAW DFT, with a dipole correction and Gaussian smearing of 0.01 eV, extrapolated to none. r²SCAN+rVV10 relaxed the slabs at a cutoff of 570 eV with the Γ point. rev-vdW-DF2, RPBE-D3, HSE06-D3 and ωB97M-V are self-consistent single points on those structures, at 510 eV (570 for ωB97M-V). D3 is the dftd3 library's, with zero damping for RPBE and Becke–Johnson damping for HSE06. The free adsorbate is in a box, at Γ, relaxed from a conformer that the learned potential OrbMol chose. The DFT code's cutoffs are the middle of a smooth edge, and its single points have its search for lower electronic states. The slab's runs have no spin, and that with the adsorbate was tested for a magnetic state.", "slab": "The slab was cut from the bulk crystal, with two sheets of tetrahedra. Its lowest layers are held at the bulk's places, and their cut bonds are capped with H. Its top was annealed with the learned potential PET-MAD-S 1.6, and r²SCAN+rVV10 then chose among several forms. Its cell has 64 O, 32 Si and 16 H, and one adsorbate on one side, which is 0.61 per nm².", "search": "The learned potential PET-MAD with D3 proposed poses from 80 starts and 48 further moves. DFT took a few steps in 10 trials, and went on to relax 4. The search was for the whole molecule, and didn't look for its reactions, whose products may lie much lower. Starts were put in contact, so a barrier may lie between the gas and a structure here.", "known_errors": "Against 14 measured energies of small molecules on hydroxylated silica, r²SCAN+rVV10 failed our check. It missed them by 0.51 eV on average (95% of their mean), mostly binding too strongly, and changes between like cases by 0.30 eV (326%). The other methods' errors in the energies were 83% in rev-vdW-DF2, 78% in RPBE-D3, 101% in HSE06-D3 and 93% in ωB97M-V. All but one of those cases set a powder against the best site of a small patch of glass, which has deep hollows and strained Si. They leave out additions across a Si–O bond, by a rule made after the first results. On quartz, the one crystal, r²SCAN+rVV10's error was 5%. In 76 adsorptions of molecules on silicon and, less often, its oxide and nitride, mostly weak ones, the mean differences from our values corrected to CCSD(T) were 8% (0.05 eV) for r²SCAN+rVV10, 10% for rev-vdW-DF2, 12% for ωB97M-V, 15% for RPBE-D3 and 17% for HSE06-D3. In 70 random cases, two searches that were at least as thorough as this one differed by over 0.05 eV in five (by up to 1.2 eV, or about 50%), and in a sixth only one of them found a minimum with the molecule whole. So a lower structure is missed in a few per cent or more. In 25 cases, 1.3 to 2 times the area moved the energy by 0.02 eV on average (1%), and 0.19 at most. In 27 cases on nine crystalline faces, a slab half as thick again moved it by 0.01 eV on average (1%) and 0.08 at most, but on rutile TiO₂(110) the thickness moved it by up to 0.3 eV (12%).", "adsorption_energy_eV": {"r²SCAN+rVV10": -0.89, "rev-vdW-DF2": -0.86, "RPBE-D3": -0.82, "HSE06-D3": -0.87, "ωB97M-V": -0.8}, "agreement": "The 5 functionals agree on the sign. They span 0.09 eV, or 10% of r²SCAN+rVV10's value.", "log10_of_the_desorption_rate_per_s": {"about": "Only an estimate, which takes the binding energy for the barrier. Its prefactor of 1e16 per second is assumed, and could be off by two or three powers of ten. Each 0.1 eV of error in the energy is about another, and r²SCAN+rVV10 mostly binds too strongly, so the true rate is probably higher, and may lie outside the range. A reaction may come first.", "150 °C": {"r²SCAN+rVV10": 5, "range_over_the_functionals": [5, 6]}, "300 °C": {"r²SCAN+rVV10": 8, "range_over_the_functionals": [8, 9]}}, "in_r²SCAN+rVV10": {"geometry": {"about": "A bond here is a distance within 0.4 Å of the sum of two covalent radii, or 0.3 Å with H.", "binding": "No atom of it is within bonding distance of the surface. It accepts 1 hydrogen bond.", "hydrogen_bonds_ang": [{"surface O–H···N": 1.49}], "height_of_its_lowest_N_over_the_outermost_O_ang": 1.28, "its_most_changed_bonds_free_and_adsorbed_ang": {"C–N": [[1.452, 1.464], [1.452, 1.46]]}, "largest_move_in_the_slab_but_for_H_ang": {"O": 0.24}, "shortest_distance_to_its_periodic_images_ang": 9.64}, "parts_of_the_energy_eV": {"straining_the_slab": 0.38, "straining_the_adsorbate": 0.01, "joining_the_two_in_those_shapes": -1.28}, "rVV10's_term_within_the_whole_eV": -0.18, "bader_charges_e": {"net_on_the_adsorbate's_atoms": 0.12, "at_its_closest_bonds_before_and_after": {"surface H (which had bonds to 1 O)": [0.62, 0.62], "adsorbate N (which had bonds to 2 C and 1 H)": [-1.03, -1.07]}}, "dipole_of_the_free_adsorbate_debye": 0.97, "shift_of_the_vacuum_level_on_adsorption_eV": -0.48, "other_relaxed_structures": [{"binding": "No atom of it is within bonding distance of the surface. It donates 1 hydrogen bond and accepts 1 hydrogen bond.", "energy_from_the_same_zero_eV": -0.86}], "structure": {"about": "In Å, from the slab's nearest atom, with z along the outward normal.", "cell_ang": [[12.857, 0.0, 0.0], [-2.052, 12.692, 0.0], [0.0, 0.0, 29.0]], "adsorbate": ["C 0.61 -1.21 2.02", "N 1.08 -0.73 0.72", "C 2.26 0.13 0.84", "H -0.26 -1.86 1.86", "H 1.38 -1.76 2.57", "H 0.29 -0.36 2.62", "H 1.32 -1.53 0.14", "H 2.57 0.46 -0.15", "H 3.10 -0.37 1.33", "H 1.99 1.02 1.42"], "nearest_atoms_of_the_slab": ["H 0.00 0.00 0.00", "O 3.23 -2.70 -0.53", "O -0.36 -3.06 -0.84", "O -0.74 0.57 -0.52", "O 2.10 -1.13 -2.32", "H -0.66 -3.62 -0.12", "H 3.20 -3.67 -0.52", "O 0.92 2.23 -1.87", "Si 3.43 -1.99 -1.98", "O 4.69 -0.98 -1.90", "O 3.44 2.36 -2.58", "Si -0.36 1.23 -1.93", "Si 0.90 -1.13 -3.41", "Si 1.97 2.97 -2.84", "Si -0.49 -3.67 -2.35", "O 0.08 -2.53 -3.34", "O -0.07 0.11 -3.09"]}}, "orbital_levels_from_the_vacuum_eV": {"about": "A thin slab's edges differ from a thick crystal's, and may be those of either face. An empty level within 1.2 eV of the vacuum is left out.", "r²SCAN+rVV10": {"clean_slab_over_the_whole_zone": {"highest_filled": -8.31, "lowest_empty": -1.59}, "free_adsorbate": {"highest_filled": -5.28}, "with_the_adsorbate_on_the_mesh": {"highest_filled": -6.31, "shares_of_those_on_the_adsorbate": [0.71]}}, "HSE06": {"clean_slab_over_the_whole_zone": {"highest_filled": -9.17, "lowest_empty": -1.4}, "free_adsorbate": {"highest_filled": -6.07}, "with_the_adsorbate_on_the_mesh": {"highest_filled": -7.06, "shares_of_those_on_the_adsorbate": [0.72]}}}, "runs_below": "They are those on the slab with its adsorbate, and any that ran out of memory. The references' had like inputs, and are left out with their warnings. The first steps were stopped after six on purpose, which the DFT code can call a failure.", "run_times": ["search for poses with the learned potential PET-MAD-S 1.6.0 and D3 (122 atoms): 1,619 s on 16 vCPUs (AMD EPYC).", "r²SCAN+rVV10 first steps from several poses in the DFT code, 3 runs (122 atoms): 195 to 462 s each on 8 vCPUs (AMD EPYC).", "r²SCAN+rVV10 relaxation, 4 runs (122 atoms): 114 to 277 s each on 8 vCPUs (AMD EPYC).", "r²SCAN+rVV10 single point, 2 runs (122 atoms): 152 to 239 s each on 8 vCPUs (AMD EPYC).", "rev-vdW-DF2 and RPBE single points (122 atoms): 50 s on 8 vCPUs (AMD EPYC).", "HSE06 single point (122 atoms): 17 s on one H200.", "ωB97M-V single point (122 atoms): 25 s on one H200."]}